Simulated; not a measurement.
{"formula": "AgCdScCl6", "space_group": "P-31c", "property": "refractive index and optical absorption", "method": {"name": "r²SCAN+rVV10 by independent particles, moved to HSE06's gap, without excitons, local fields, phonons or spin–orbit coupling", "program": "dft", "known_error": "In our tests on 54 crystals with direct gaps over 1.2 eV, it missed the refractive index measured below the gap by 3% on average, while Abbe numbers were about a quarter too high, and absorption near the edge was often only half the measured."}, "notes": ["The onsets rest on HSE06's gap, which is too narrow in such halides, and leave out excitons, which lower a real edge and so take back part of that error. In our tests on five, that gap lay from 1.5 eV under the measured edge of absorption to 0.3 above it.", "The remaining notes are on the crystal's structure and ground state.", "r²SCAN+rVV10 puts Cu's and Ag's filled d levels too high, so such a compound's gap is typically 1 to 2 eV too narrow, and can close."], "structure": {"cell": {"a": 6.504, "c": 11.801}, "sites": [["Ag", "2b", 0, 0, 0], ["Cd", "2c", "1/3", "2/3", 0.25], ["Sc", "2d", "2/3", "1/3", 0.25], ["Cl", "12i", 0.0153, 0.3584, 0.628]], "relaxed_in": "r²SCAN+rVV10", "starting_structure": "a calculated one from the Alexandria database"}, "values": {"refractive_index_at_long_wavelengths": 1.89, "electronic_permittivity": 3.59, "refractive_index_at_589_nm": 1.94, "refractive_index_at_589_nm_by_polarisation": {"across c": 1.94, "along c": 1.93}, "birefringence_at_long_wavelengths": 0.017, "birefringence_at_589_nm": 0.017, "abbe_number": 28, "onset_of_direct_absorption_at_1_per_μm_eV": 4.42, "onset_above_band_gap_eV": 0.1, "onset_of_direct_absorption_at_10_per_μm_eV": 4.63, "direct_absorption_at_589_nm_per_μm": 0, "efficiency_of_an_ideal_solar_cell_0.5_μm_thick_by_direct_absorption_percent": 0.0}, "ground_state": {"method": "r²SCAN+rVV10", "program": "dft", "energy_above_hull_meV_per_atom": 12, "magnetic_order": "none"}, "notes_on_the_results": {"notes": ["Every transition is moved up by 1.23 eV, which makes the least direct gap 4.37 eV, as in HSE06. The band gap in HSE06 is 4.33 eV, and without phonons nothing is absorbed between the two.", "The transition across r²SCAN+rVV10's least direct gap, at M, is forbidden or nearly so: its Kane energy 2|p|²/m is under 0.01 eV. The first transition at that point whose mean Kane energy is 1 eV or more lies 1.56 eV higher.", "The polarisations' onsets lie close together: their spread, from where one reaches 1 per μm to where all do, is 0.01 eV.", "Up to 11 eV, the mean ε₂, smoothed by 0.1 eV, has 5 peaks, of which the lowest in energy and the most prominent are 2.1 at 4.8 eV, 3.5 at 6.3 eV, 3.9 at 8.7 eV and 3.9 at 10.3 eV."]}, "run_times": {"this_property": ["HSE06 single point with band energies (18 atoms, 18 k-points, bands at 4 k-points): 46 s on 16 vCPUs (Intel Xeon).", "r²SCAN+rVV10 single point with independent-particle optics (18 atoms, 48 k-points, 182 bands, k·p interpolation between the k-points): 48 s on 4 vCPUs (AMD EPYC).", "r²SCAN+rVV10 single point with independent-particle optics (18 atoms, 48 k-points, 1 k-point for the optics, 46 empty bands): 45 s on 4 vCPUs (Intel Xeon).", "Together these used 18 vCPU-minutes."]}}